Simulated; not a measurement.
{"formula": "HfGa2", "space_group": "Cmmm", "property": "relaxed structure and formation energy", "method": {"name": "r²SCAN", "program": "dft", "known_error": "On alloys and other crystals with few anions or none in our tests, it missed measured formation enthalpies by 0.05 eV per atom and volumes by 1.5% on average. Its competing phases and elements may have used any of our builds. Put on one zero, their energies agreed within 0.13 meV per atom in nine of ten, but about one magnetic run in fifty ended in another state."}, "notes": ["A learned potential took the relaxation's first steps, and DFT finished it. No distortion of lower symmetry was looked for, except any that an order of spins or orbitals brings, so the crystal may be unstable against one.", "The values with spin–orbit coupling rest on a further run, with no atom moved. All the others leave it out.", "The hull is built from a list of measured and predicted phases of these elements, in the same method. Most of those were relaxed by a learned potential and then loosely by DFT, which in a few left the potential's cell as it was.", "In our tests the cohesive energies of 22 transition metals missed by 0.4 eV per atom on average, and a compound carries its elements' errors in proportion.", "The states at the Fermi level are averaged over about 0.1 eV.", "A label such as Ga1 counts that element's sites, in the structure's order.", "The formation energy is relative to hcp Hf and α-Ga."], "values": {"formation_energy_eV_per_atom": -0.502, "energy_above_hull_meV_per_atom": 0, "cohesive_energy_eV_per_atom": 4.52, "band_gap_eV": 0.0, "states_at_fermi_level_per_eV_per_atom": 0.28, "unenhanced_sommerfeld_coefficient_mJ_per_K2_per_mol_of_atoms": 0.67, "density_g_per_cm3": 10.22, "volume_Å3_per_atom": 17.21, "magnetic_order": "none", "formation_energy_with_spin_orbit_eV_per_atom": -0.501, "band_gap_with_spin_orbit_eV": 0.0, "states_at_fermi_level_with_spin_orbit_per_eV_per_atom": 0.28, "dimensions_of_bonding": 3, "is_polar": false, "nearest_neighbours_Å": {"Ga–Ga": 2.69, "Hf–Ga": 2.75}, "neighbours": {"Hf": "10 Ga at 2.75 to 3.00 Å and 2 Hf at 3.22 Å [cuboctahedron]", "Ga1": "4 Hf at 2.75 Å and 8 Ga (4 at 2.85 and 4 at 3.07 Å) [cuboctahedron]", "Ga2": "4 Hf at 2.81 Å and 8 Ga (4 at 2.85 and 4 at 3.01 Å) [cuboctahedron]", "Ga3": "6 Ga (2 at 2.69, 2 at 3.01 and 2 at 3.07 Å) and 6 Hf (4 at 2.87 and 2 at 3.00 Å) [cuboctahedron]"}, "lowest_mixture_of_other_formulas": [{"formula": "Hf2Ga3", "space_group": "Fdd2", "share_of_atoms": 0.556, "formation_energy_eV_per_atom": -0.561, "structure_is_from": "the Materials Project"}, {"formula": "HfGa3", "space_group": "I4/mmm", "share_of_atoms": 0.444, "formation_energy_eV_per_atom": -0.412, "structure_is_from": "the Materials Project"}], "energy_above_that_mixture_meV_per_atom": -7}, "measured": ["Measured on HfGa2 (I41/amd): volume 17.36 Å³/atom (diffraction)."], "structure": {"cell": {"a": 3.946, "b": 12.768, "c": 4.1}, "sites": [["Hf", "4i", 0, 0.3496, 0], ["Ga", "2a", 0, 0, 0], ["Ga", "2c", 0.5, 0, 0.5], ["Ga", "4j", 0, 0.1785, 0.5]], "relaxed_in": "r²SCAN", "before_relaxation": {"source": "a calculated one from the Alexandria database", "space_group": "Cmmm", "cell": {"a": 3.986, "b": 12.874, "c": 4.122}, "sites": [["Hf", "4i", 0, 0.3493, 0], ["Ga", "2a", 0, 0, 0], ["Ga", "2c", 0.5, 0, 0.5], ["Ga", "4j", 0, 0.1778, 0.5]]}}, "notes_on_the_results": {"notes": ["Another structure of this formula, a measured one (COD 1522868) in space group I4_1/amd, lies 1 meV per atom above the crystal, which counts as a tie, and has nearly the same volume.", "The relaxed crystal is itself among the listed phases, one built by analogy with a form of ZrGa₂.", "No lower state came from starting with parallel spins.", "Its electrons could fill whole bands, but these overlap the next by at least 1.62 eV."]}, "run_times": {"relaxation_and_ground_state": ["The learned potential PET-MAD, first guess at the structure, which DFT may not use (6 atoms): 19 s on 4 vCPUs (AMD EPYC).", "r²SCAN single point, 5 runs (6 atoms): from 7 s (288 k-points, light settings) to 16 s (864 k-points) on 4 vCPUs (AMD EPYC), summing to 54 s.", "r²SCAN relaxation (6 atoms, 400 k-points, 5 steps): 18 s on 4 vCPUs (AMD EPYC).", "r²SCAN relaxation (6 atoms, 864 k-points, 4 steps): 12 s on 16 vCPUs (AMD EPYC).", "r²SCAN single point with band energies (6 atoms, 400 k-points, bands at 352 k-points): 5 s on 16 vCPUs (AMD EPYC).", "r²SCAN single point with density of states (6 atoms, 300 k-points, 2,400-point k-mesh for the density of states): 9 s on 16 vCPUs (Intel Xeon).", "r²SCAN+SOC single point with density of states (6 atoms, 300 k-points, 2,400-point k-mesh for the density of states): 30 s on 16 vCPUs (AMD EPYC).", "Together these used 21 vCPU-minutes."]}}